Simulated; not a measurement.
{"formula": "Pb2Al2Si2O9", "space_group": "Pbcn", "property": "Bader charges", "method": {"name": "r²SCAN, with Bader's analysis of the density", "program": "our DFT code", "known_error": "In our tests on over 100 crystals, our DFT code's and VASP's mean charges of an element differed by 0.01 e in the median, and by about 0.3 e at most, in perchlorates, where our DFT code's match a calculation with all the electrons."}, "notes": ["Sites are numbered by element in the order of the structure's list, and are given only where an element's atoms differ by 0.05 e or more.", "A Bader charge is not an oxidation state: in a salt it's usually smaller, and in an alloy it also counts how the atoms share the space.", "Our own script averages the atoms' charges, and gives any maximum of the density on a bond between two like atoms of a non-metal or metalloid to those atoms.", "The values leave out spin–orbit coupling.", "The remaining notes are on the crystal's structure and ground state.", "The gap in r²SCAN is typically 20 to 30% too narrow, by our tests.", "With spin–orbit coupling a gap in r²SCAN is usually too narrow, so it needn't be nearer the real one than the gap without."], "caution": "The crystal's structure or ground state is in some doubt; see the notes after the results.", "structure": {"cell": {"a": 6.918, "b": 10.707, "c": 9.751}, "sites": [["Pb", "8d", 0.0536, 0.3043, 0.0491], ["Al", "4a", 0, 0, 0], ["Al", "4c", 0, 0.8537, 0.25], ["Si", "8d", 0.2168, 0.4116, 0.7484], ["O", "4c", 0, 0.5235, 0.25], ["O", "8d", 0.1088, 0.1415, 0.5772], ["O", "8d", 0.152, 0.007, 0.8365], ["O", "8d", 0.1846, 0.2736, 0.8161], ["O", "8d", 0.192, 0.1058, 0.096]], "relaxed_in": "r²SCAN", "starting_structure": "a measured one from the Crystallography Open Database"}, "values": {"mean_charges_e": {"Pb": 1.42, "Al": 2.6, "Si": 3.31, "O": -1.63}, "charges_of_unlike_sites_e": {"O1": -1.7, "O2": -1.55, "O3": -1.7, "O4": -1.62, "O5": -1.61}, "mean_basin_volumes_Å3": {"Pb": 22.2, "Al": 3.3, "Si": 2.8, "O": 13.8}}, "ground_state": {"method": "r²SCAN", "program": "our DFT code", "energy_above_hull_meV_per_atom": 0, "magnetic_order": "none"}, "notes_on_the_results": {"notes": ["The remaining notes are on the crystal's structure and ground state.", "The ground state's band edges weren't searched for again with spin–orbit coupling, so its gap with that may be too wide."]}, "run_times": {"this_property": ["Our DFT code, r²SCAN single point with Bader charges (60 atoms, 60 k-points): 36 s on 16 vCPUs (AMD EPYC)."]}}